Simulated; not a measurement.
{"material": "amorphous Si₆₅H₁₄N₁₁O₁₀ at 2.040 g/cm³", "family": "covalent amorphous films", "design": {"base": "Si", "second": "N", "second_percent": 11, "third": "O", "third_percent": 10, "fourth": "H", "fourth_percent": 14, "packing": 85}, "nominal_atomic_percent": {"H": 14.0, "N": 11.0, "O": 10.0, "Si": 65.0}, "method": "One cell of this glass, which learned potentials quenched from the melt and DFT then relaxed. One cell's values scatter about the glass's. Springs hindered gas molecules from forming while it was hot, and O from bonding to C or H. The density is an input. So fast a quench leaves far more dangling bonds than a real film has, and the composition may really crystallise or unmix. VASP then calculated the cells in r²SCAN+rVV10 at one k-point, without spin. A cell counts as relaxed if no force is over 0.15 eV/Å. A learned potential proposes how the ions follow a strain or a field, and directions in which it slides are pinned. That can leave one cell's modulus a fifth too high. The moduli are Voigt's averages, an upper bound. Neighbours are counted within 0.4 Å of the sum of their covalent radii but not across four-membered rings, and their means are over the atoms other than hydrogen. The mean bond length averages each kind of bond's median, and leaves out bonds to hydrogen. The formation energy is from the elements' crystals and molecules, whose runs had their own cutoff and k-meshes, with no correction. The electrons' responses are plain r²SCAN's. The spectrum is of independent electrons on a finer mesh, with the empty bands raised by HSE06's shift. The index is at 633 nm, from ε∞ in a finite field, with that spectrum's dispersion. A defect's absorption can pull a cell's index below √ε∞.", "check_against_measurements": {"summary": "Against measurements on deposited films, at their measured densities, this method's mean error, and its root-mean-square error in a change, were: Young's modulus 15% high and 31% (9 cases, and 4 with no value); index 31% high and 76% (10 cases, and 7 with no value); dielectric constant κ 4% low and 23% (13 cases, and 1 with no value). Over amorphous materials of all sorts, they were 1% high and 2% for 50 bond lengths, and 1% high and 13% for 53 coordination numbers. The index did no better than predicting no change. No formation energy or thermal conductivity was compared.", "properties": {"Young's modulus": {"bar": "missed, with an error in a change of 31%, against a bar of 22% and 143% for predicting no change", "least_change_taken_as_resolved": "37%"}, "dielectric constant κ": {"bar": "missed, with an error in a change of 23%, against a bar of 15% and 40% for predicting no change", "least_change_taken_as_resolved": "27%"}, "mean bond length": {"bar": "missed, with an error in a change of 2.7% among films, against a bar of 2% and 22% for predicting no change", "least_change_taken_as_resolved": "4%"}, "mean coordination number": {"bar": "missed, with an error in a change of 13% (15% among films), against a bar of 10% and 69% for predicting no change", "least_change_taken_as_resolved": "17%"}}, "failed": {"refractive index": "an error in a change of 76%, against a bar of 3.5% and 18% for predicting no change"}}, "atoms_in_the_cell": {"H": 15, "N": 13, "O": 11, "Si": 73}, "density_g_per_cm3": 2.04, "youngs_modulus_gpa": 79.775, "mean_coordination": 3.536, "mean_bond_length_angstrom": 2.154, "formation_energy_ev_per_atom": -0.413, "pressure_gpa": -3.909, "static_dielectric_constant": 11.1, "refractive_index": 3.278, "bulk_modulus_gpa": 42.935, "shear_modulus_gpa": 33.51, "electronic_dielectric_constant": 8.903, "hse06_gap_between_levels_at_gamma_ev": 0.962, "failures": [], "structure_from_the_learned_potential": {"cubic_cell_side_angstrom": 12.541, "positions_angstrom": {"H": [[12.334, 2.172, 0.883], [6.7, 8.447, 2.709], [3.64, 7.969, 4.009], [7.144, 1.027, 11.494], [4.882, 1.795, 11.325], [6.958, 6.503, 11.544], [4.571, 5.524, 7.126], [7.95, 5.911, 9.349], [10.137, 2.81, 0.348], [5.738, 4.37, 9.39], [4.871, 4.928, 5.252], [8.828, 9.152, 1.594], [3.202, 2.949, 2.789], [7.663, 8.841, 11.932], [3.477, 0.88, 0.893]], "N": [[6.704, 6.126, 3.935], [5.618, 3.574, 3.219], [6.132, 4.648, 0.524], [0.235, 6.701, 0.517], [0.703, 9.264, 1.81], [8.114, 3.309, 1.973], [3.9, 5.627, 2.886], [3.245, 8.0, 1.373], [11.395, 7.169, 2.978], [8.814, 7.45, 3.999], [5.929, 1.762, 1.2], [10.527, 4.924, 4.576], [3.035, 10.838, 0.775]], "O": [[1.482, 6.971, 3.036], [5.569, 10.217, 1.714], [5.29, 8.909, 9.259], [4.461, 11.392, 9.733], [7.806, 6.691, 1.387], [3.672, 3.89, 0.627], [5.357, 12.069, 12.418], [8.757, 4.84, 12.368], [2.789, 9.325, 10.096], [4.871, 9.636, 11.722], [10.47, 4.816, 1.829]], "Si": [[1.409, 5.337, 0.285], [7.465, 12.327, 8.296], [8.354, 1.958, 3.084], [4.348, 9.834, 10.192], [12.366, 7.407, 11.453], [10.312, 11.622, 5.777], [5.011, 12.172, 8.347], [2.352, 12.471, 0.798], [12.434, 1.971, 8.367], [10.761, 11.141, 0.373], [9.013, 6.96, 9.434], [4.931, 8.514, 7.667], [1.643, 5.207, 7.394], [6.401, 3.362, 1.667], [11.492, 12.514, 11.039], [7.513, 7.244, 2.882], [3.543, 1.639, 8.023], [11.14, 10.721, 9.472], [1.666, 0.45, 8.814], [6.634, 10.981, 2.745], [1.712, 11.334, 6.938], [1.718, 0.392, 5.156], [6.327, 10.486, 5.151], [3.748, 6.398, 8.014], [9.893, 5.021, 6.084], [3.108, 7.179, 2.889], [0.263, 7.578, 2.083], [3.283, 6.877, 12.534], [11.093, 8.193, 6.506], [4.444, 4.947, 9.875], [5.444, 2.173, 4.316], [11.937, 10.367, 7.185], [6.96, 8.446, 6.392], [4.597, 4.987, 12.299], [1.679, 3.82, 5.412], [10.423, 8.083, 4.129], [11.695, 3.657, 9.998], [8.987, 8.566, 7.647], [10.895, 9.274, 11.41], [9.42, 3.904, 1.009], [3.365, 2.066, 5.604], [7.558, 1.908, 5.323], [5.304, 5.142, 3.863], [10.652, 1.428, 5.539], [0.754, 4.2, 3.139], [1.226, 0.758, 11.255], [12.458, 2.07, 2.372], [8.671, 8.82, 10.834], [11.222, 5.393, 3.168], [2.625, 3.655, 9.137], [10.499, 1.249, 3.266], [10.502, 10.431, 3.708], [6.328, 0.775, 2.63], [7.879, 12.115, 5.987], [2.011, 8.345, 11.215], [8.794, 10.459, 9.113], [4.725, 10.692, 0.417], [3.047, 4.266, 2.136], [1.081, 0.065, 2.78], [9.123, 2.81, 6.79], [8.37, 1.943, 8.862], [2.181, 9.315, 0.838], [10.483, 1.681, 9.766], [11.815, 6.103, 7.478], [11.227, 6.022, 9.755], [7.886, 6.574, 5.24], [12.287, 10.726, 2.193], [4.227, 10.608, 6.674], [0.253, 2.054, 6.045], [8.928, 10.6, 1.975], [1.175, 3.322, 11.082], [5.834, 1.061, 12.186], [7.426, 5.721, 0.142]]}}, "structure_relaxed_by_dft": {"cubic_cell_side_angstrom": 12.541, "positions_angstrom": {"H": [[12.052, 2.214, 1.063], [6.71, 8.417, 2.708], [3.644, 7.964, 4.056], [7.188, 0.784, 11.53], [5.02, 1.867, 11.291], [6.969, 6.542, 11.494], [4.621, 5.477, 7.096], [7.951, 5.899, 9.228], [10.061, 2.779, 0.269], [5.778, 4.356, 9.376], [4.839, 4.938, 5.234], [8.875, 9.126, 1.516], [3.187, 2.987, 2.76], [7.642, 8.862, 11.896], [3.421, 0.917, 1.037]], "N": [[6.726, 6.087, 3.912], [5.602, 3.569, 3.181], [6.128, 4.665, 0.475], [0.236, 6.706, 0.522], [0.677, 9.238, 1.863], [8.103, 3.416, 1.961], [3.933, 5.65, 2.849], [3.249, 8.035, 1.393], [11.425, 7.063, 3.064], [8.849, 7.356, 3.961], [6.025, 1.758, 1.184], [10.508, 4.381, 4.371], [2.962, 10.866, 0.855]], "O": [[1.515, 6.94, 3.019], [5.54, 10.259, 1.706], [5.286, 8.876, 9.294], [4.439, 11.366, 9.707], [7.822, 6.685, 1.348], [3.686, 3.903, 0.569], [5.2, 12.129, 12.436], [8.756, 4.864, 12.292], [2.771, 9.273, 10.089], [4.796, 9.671, 11.748], [10.509, 4.799, 1.715]], "Si": [[1.408, 5.36, 0.283], [7.487, 12.379, 8.315], [8.434, 2.077, 3.099], [4.325, 9.819, 10.197], [12.331, 7.416, 11.433], [10.291, 11.632, 5.714], [5.043, 12.157, 8.344], [2.284, 12.517, 0.88], [12.432, 1.902, 8.438], [10.76, 11.125, 0.338], [9.002, 6.948, 9.413], [4.984, 8.491, 7.686], [1.693, 5.206, 7.376], [6.406, 3.393, 1.633], [11.482, 12.53, 11.008], [7.527, 7.207, 2.849], [3.562, 1.627, 8.013], [11.138, 10.742, 9.438], [1.71, 0.416, 8.831], [6.654, 10.966, 2.716], [1.74, 11.282, 6.943], [1.704, 0.371, 5.193], [6.371, 10.445, 5.141], [3.803, 6.377, 7.976], [9.876, 4.838, 5.986], [3.137, 7.194, 2.899], [0.262, 7.541, 2.11], [3.289, 6.914, 0.017], [11.109, 8.183, 6.472], [4.478, 4.941, 9.829], [5.478, 2.16, 4.285], [11.931, 10.374, 7.136], [7.019, 8.368, 6.404], [4.606, 5.016, 12.246], [1.729, 3.802, 5.412], [10.426, 8.054, 4.144], [11.656, 3.625, 10.013], [9.027, 8.569, 7.647], [10.86, 9.272, 11.366], [9.391, 3.908, 0.927], [3.383, 2.029, 5.573], [7.575, 1.944, 5.324], [5.307, 5.128, 3.846], [10.668, 1.433, 5.827], [0.849, 4.179, 3.1], [1.223, 0.746, 11.274], [12.407, 2.124, 2.511], [8.636, 8.831, 10.786], [11.274, 5.292, 3.074], [2.656, 3.641, 9.13], [10.547, 2.604, 3.875], [10.453, 10.369, 3.695], [6.468, 0.785, 2.608], [7.886, 12.13, 5.986], [1.968, 8.373, 11.243], [8.801, 10.486, 9.07], [4.645, 10.731, 0.441], [3.092, 4.299, 2.077], [0.948, 0.07, 2.857], [9.038, 2.756, 6.946], [8.201, 2.055, 9.08], [2.146, 9.324, 0.873], [10.412, 1.662, 9.75], [11.832, 6.058, 7.382], [11.204, 5.981, 9.695], [7.932, 6.483, 5.2], [12.225, 10.689, 2.203], [4.251, 10.573, 6.666], [0.322, 2.054, 6.149], [8.917, 10.571, 1.93], [1.161, 3.301, 11.063], [5.879, 1.041, 12.179], [7.424, 5.735, 0.089]]}}, "run_times": ["melt and quenches on learned NEPs in LAMMPS, and an anneal on PET-MAD-S 1.6, 6 runs (111 to 114 atoms): 4,731 to 9,011 s each on 4 vCPUs (AMD EPYC).", "r²SCAN+rVV10 relaxation in VASP, 6 runs (111 to 114 atoms): 609 to 2,581 s each on 16 vCPUs (AMD EPYC).", "r²SCAN response to a field in VASP, with no result: 8,087 s on 16 vCPUs (AMD EPYC).", "r²SCAN+rVV10 elastic constants in VASP, 6 runs (111 to 114 atoms): 771 to 1,493 s each on 16 vCPUs (AMD EPYC, Intel Xeon).", "HSE06 levels in VASP, 4 runs (111 to 112 atoms): 106 to 212 s each on 16 vCPUs (AMD EPYC, Intel Xeon).", "r²SCAN optical spectrum in VASP, 4 runs (111 to 112 atoms): 453 to 1,111 s each on 16 vCPUs (AMD EPYC).", "r²SCAN response to a field in VASP, 3 runs (111 to 112 atoms): 1,497 to 3,035 s each on 16 vCPUs (AMD EPYC, Intel Xeon).", "r²SCAN+rVV10 force constants in VASP, 3 runs (111 to 112 atoms): 628 to 1,133 s each on 16 vCPUs (AMD EPYC).", "r²SCAN response to a field in VASP (again, by damped steps, as the Born charges had missed their sum rule), 2 runs (111 to 112 atoms): 3,240 to 5,696 s each on 16 vCPUs (AMD EPYC, Intel Xeon)."]}